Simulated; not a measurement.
{"formula": "Ra2Fe(HP2O7)(P2O7)", "space_group": "P1", "property": "electric field gradients and quadrupole couplings", "method": {"name": "r²SCAN+U (U = 2.5 eV on Fe)", "program": "dft", "known_error": "In our tests on 74 crystals, none a known magnet or with a U, 83 quadrupole couplings lay typically 10% from the measured ones, but small ones can be far off, and in four salts with nearly degenerate d orbitals Fe's Mössbauer splittings were mostly 1.6 to 3 times too large."}, "notes": ["The gradients are for atoms at rest. Vzz is the tensor's principal value of largest size. A coupling is the size of eQVzz/h, for the isotope's tabulated quadrupole moment Q (Stone, IAEA, INDC(NDS)-0833, 2021). A site's number counts its element's sites in the structure's order.", "We haven't compared a gradient at Ra1 and Ra2 with measurement, so the known error doesn't cover it.", "The gradients are those of the magnetic state, whose order, uneven filling of the orbitals or slight distortion can give a site a gradient or an asymmetry that the structure's symmetry forbids. Where it makes a site's atoms differ, the largest is given. An NQR line leaves out the hyperfine field of that order, which would split it.", "Our tests had no ²H. Where water or a CH₃, NH₃ or NH₄ group turns, a measured coupling is an average, and can be far smaller.", "The values leave out spin–orbit coupling.", "The remaining notes are on the crystal's structure and ground state.", "Nearly all the compounds of Ra from which the hull is built are copies of like elements' compounds, so a missing competing phase is likelier than usual.", "In our tests on oxides, the gap in r²SCAN with a U missed measured ones by 0.5 eV on average, and was about as often too wide as too narrow.", "r²SCAN+U can choose the wrong magnetic order, or give one to a crystal that really has none."], "caution": "The crystal's structure or ground state is in some doubt; see the notes after the results.", "values": {"sites": {"Ra1": {"Vzz_1e21_V_per_m2": 14.3, "asymmetry": 0.52}, "Ra2": {"Vzz_1e21_V_per_m2": 11.3, "asymmetry": 0.7}, "Fe": {"Vzz_1e21_V_per_m2": 1.47, "asymmetry": 0.34}, "H": {"Vzz_1e21_V_per_m2": 1.84, "asymmetry": 0.18, "isotope": "2H", "quadrupole_coupling_size_MHz": 0.127, "highest_NQR_line_MHz": 0.101}, "P1": {"Vzz_1e21_V_per_m2": 5.41, "asymmetry": 0.76}, "P2": {"Vzz_1e21_V_per_m2": 5.86, "asymmetry": 0.29}, "P3": {"Vzz_1e21_V_per_m2": 4.97, "asymmetry": 0.34}, "P4": {"Vzz_1e21_V_per_m2": 6.55, "asymmetry": 0.34}, "O1": {"Vzz_1e21_V_per_m2": 12.5, "asymmetry": 0.66, "Vzz_axis": "at 31° to the line to its nearest atom, an H", "isotope": "17O", "quadrupole_coupling_size_MHz": 7.72, "highest_NQR_line_MHz": 2.16}, "O2": {"Vzz_1e21_V_per_m2": 8.99, "asymmetry": 0.32, "Vzz_axis": "towards a neighbouring P", "isotope": "17O", "quadrupole_coupling_size_MHz": 5.57, "highest_NQR_line_MHz": 1.64}, "O3": {"Vzz_1e21_V_per_m2": 8.73, "asymmetry": 0.33, "Vzz_axis": "towards a neighbouring P", "isotope": "17O", "quadrupole_coupling_size_MHz": 5.4, "highest_NQR_line_MHz": 1.59}, "O4": {"Vzz_1e21_V_per_m2": 9.13, "asymmetry": 0.47, "Vzz_axis": "towards a neighbouring P", "isotope": "17O", "quadrupole_coupling_size_MHz": 5.65, "highest_NQR_line_MHz": 1.63}, "O5": {"Vzz_1e21_V_per_m2": 8.39, "asymmetry": 0.12, "Vzz_axis": "towards a neighbouring P", "isotope": "17O", "quadrupole_coupling_size_MHz": 5.19, "highest_NQR_line_MHz": 1.55}, "O6": {"Vzz_1e21_V_per_m2": 7.66, "asymmetry": 0.16, "Vzz_axis": "towards a neighbouring P", "isotope": "17O", "quadrupole_coupling_size_MHz": 4.74, "highest_NQR_line_MHz": 1.42}, "O7": {"Vzz_1e21_V_per_m2": 13.3, "asymmetry": 0.39, "Vzz_axis": "at 23° to its shortest bond (to P)", "isotope": "17O", "quadrupole_coupling_size_MHz": 8.23, "highest_NQR_line_MHz": 2.4}, "O8": {"Vzz_1e21_V_per_m2": 13.6, "asymmetry": 0.33, "Vzz_axis": "at 21° to its shortest bond (to P)", "isotope": "17O", "quadrupole_coupling_size_MHz": 8.42, "highest_NQR_line_MHz": 2.47}, "O9": {"Vzz_1e21_V_per_m2": 7.77, "asymmetry": 0.13, "Vzz_axis": "towards a neighbouring P", "isotope": "17O", "quadrupole_coupling_size_MHz": 4.81, "highest_NQR_line_MHz": 1.44}, "O10": {"Vzz_1e21_V_per_m2": 8.26, "asymmetry": 0.17, "Vzz_axis": "towards a neighbouring P", "isotope": "17O", "quadrupole_coupling_size_MHz": 5.11, "highest_NQR_line_MHz": 1.52}, "O11": {"Vzz_1e21_V_per_m2": 9.04, "asymmetry": 0.5, "Vzz_axis": "towards a neighbouring P", "isotope": "17O", "quadrupole_coupling_size_MHz": 5.59, "highest_NQR_line_MHz": 1.61}, "O12": {"Vzz_1e21_V_per_m2": 8.85, "asymmetry": 0.39, "Vzz_axis": "towards a neighbouring P", "isotope": "17O", "quadrupole_coupling_size_MHz": 5.48, "highest_NQR_line_MHz": 1.6}, "O13": {"Vzz_1e21_V_per_m2": 8.89, "asymmetry": 0.3, "Vzz_axis": "towards a neighbouring P", "isotope": "17O", "quadrupole_coupling_size_MHz": 5.5, "highest_NQR_line_MHz": 1.62}, "O14": {"Vzz_1e21_V_per_m2": 9.4, "asymmetry": 0.34, "Vzz_axis": "towards a neighbouring P", "isotope": "17O", "quadrupole_coupling_size_MHz": 5.82, "highest_NQR_line_MHz": 1.71}}}, "structure": {"cell": {"a": 4.885, "b": 7.776, "c": 8.738, "alpha": 108.3, "beta": 97.16, "gamma": 105.78}, "sites": [["Ra", "1a", 0, 0, 0], ["Ra", "1a", 0.3131, 0.9452, 0.4819], ["Fe", "1a", 0.1514, 0.468, 0.7342], ["H", "1a", 0.1849, 0.4903, 0.2272], ["P", "1a", 0.5346, 0.6346, 0.1083], ["P", "1a", 0.6055, 0.2876, 0.8768], ["P", "1a", 0.7025, 0.648, 0.5965], ["P", "1a", 0.7794, 0.2984, 0.3613], ["O", "1a", 0.3158, 0.6173, 0.2225], ["O", "1a", 0.383, 0.5991, 0.606], ["O", "1a", 0.4108, 0.6696, 0.9561], ["O", "1a", 0.4138, 0.3103, 0.7374], ["O", "1a", 0.4894, 0.143, 0.2716], ["O", "1a", 0.4959, 0.0868, 0.8773], ["O", "1a", 0.5688, 0.4261, 0.049], ["O", "1a", 0.7302, 0.506, 0.4256], ["O", "1a", 0.8118, 0.8484, 0.594], ["O", "1a", 0.818, 0.7887, 0.2054], ["O", "1a", 0.8953, 0.6286, 0.7381], ["O", "1a", 0.898, 0.2671, 0.5193], ["O", "1a", 0.9267, 0.3429, 0.8726], ["O", "1a", 0.9934, 0.3203, 0.2521]], "relaxed_in": "r²SCAN+U (U = 2.5 eV on Fe)", "starting_structure": "a guess, made by putting other elements into another crystal's structure, with its cell estimated from like compounds, by learned potentials and a fit to DFT's volumes"}, "ground_state": {"method": "r²SCAN+U", "program": "dft", "energy_above_hull_meV_per_atom": 0, "magnetic_order": "antiferromagnetic"}, "notes_on_the_results": {"notes": ["By Löwdin's projections, O1's p orbital along the axis of Vzz holds 1.47 electrons, and the two across it 1.80 each on average; O7's p orbital along the axis of Vzz holds 1.48 electrons, and the two across it 1.80 each on average; O8's p orbital along the axis of Vzz holds 1.48 electrons, and the two across it 1.81 each on average. These counts move charge from anions to cations, so they compare only between sites with like neighbours, and to about 0.03 electron. In our tests such counts followed large changes of a gradient, but not always those of about 10%.", "The remaining notes are on the crystal's structure and ground state.", "The crystal's relaxation moved far from the starting structure."]}, "run_times": {"this_property": ["r²SCAN+U single point with electric field gradients (44 atoms, 80 k-points, spin-polarised): 3.4 min on 16 vCPUs (Intel Xeon).", "r²SCAN+U single point (44 atoms, 80 k-points, spin-polarised): 4.1 min on 16 vCPUs (Intel Xeon).", "Together these used 2.0 vCPU-hours."]}}